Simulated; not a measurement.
{"fragment": "cyclo[C(CH3)CH2CH2CH2CH]", "formula": "C6H10", "face": "Pt(111)", "about": "Part of a network of reactions for the thermal atomic layer deposition of Pt on itself. The slab was cut from the crystal at rev-vdW-DF2's lattice (a = 3.954 Å), and is 6.8 Å thick, with its lowest 50% of atoms held. In rev-vdW-DF2's tests of this slab with Cl, CO and an adatom, a finer k-mesh than the energies' moved an energy of adsorption by up to 0.02 eV (1.5%), a wider cell (where the site was the same) by 0.03 eV (1.7%), and more held layers by 0.04 eV (2.7%), where the percentages are of those energies' mean size.", "method": "Plane-wave PAW DFT. rev-vdW-DF2 made the structures and vibrations, from starts that learned potentials proposed, and r²SCAN+rVV10, optB88-vdW and RPBE are single points on those structures. optB88-vdW is close kin to rev-vdW-DF2, so their agreement shows little, and RPBE has no dispersion, so it binds large fragments too weakly. A star marks what is adsorbed. Each fragment is alone in its cell on a clean face, where a film that grows is crowded and rough. Energies are electronic, with no zero-point energy unless they say so. The slab is Pt76, with its lowest 38 atoms held, in a cell of 1.29 nm² by 25 Å, with a dipole correction. Its k-mesh is 2×2 shifted for structures and 3×3 shifted for energies, which are extrapolated from a Gaussian smearing of 0.2 eV. Each energy had a search for lower electronic states. rev-vdW-DF2's also tested for a magnet, and the other methods have spin only where it found one. Free molecules and solids were relaxed in rev-vdW-DF2 too, in cells and meshes of their own, and each method has one cutoff for them and the slab. Atoms count as bonded within 1.22 times the sum of their covalent radii plus 0.1 Å, and hollows of different stacking aren't told apart. Wavenumbers are with the slab held still, so by the reduced mass the stretch of a bond to one of its atoms is too low, by up to about half where that atom is much the lighter.", "search": "The learned potential PET-MAD relaxed 112 starts, which were made by docking it at random sites. It then tried 96 changes to the lowest. Another learned potential relaxed 144 more starts. DFT relaxed 2 of the proposed structures.", "known_errors": ["Against 9 binding energies of H, O and small molecules on Ru, Rh and Ir, derived from measurements, the mean absolute error was 0.33 eV (29% of the mean size) in rev-vdW-DF2, 0.49 (43%) in r²SCAN+rVV10, 0.33 (29%) in optB88-vdW and 0.29 (25%) in RPBE. In rev-vdW-DF2, all of them were too strong. RPBE's error is mostly that of NH₃ and two alkanes, which it binds too weakly or not at all. In rev-vdW-DF2, 7 differences between them of over 0.2 eV (0.61 on average) were 25% off, and 100% had the right sign. So rev-vdW-DF2 missed our pass mark (0.2 eV and 25%, with differences under 50% off and 85% right in sign). Trends between faces are barely tested. No measured case had a halogen, a precursor or a large ligand, or was on Mo or a compound.", "A random 75 early fragments were searched again, about three times as hard and from another seed. In rev-vdW-DF2 that found a state over 0.1 eV lower (3% of a mean formation energy) in 6 of them, by at most 0.8 eV. The larger ones among them had had about 50 to 65 starts on PET-MAD, where later ones have 112."], "adsorption_energy_eV": {"reaction": "cyclo[C(CH3)CH2CH2CH2CH](g) → cyclo[C(CH3)CH2CH2CH2CH]*", "rev-vdW-DF2": -1.58, "r²SCAN+rVV10": -1.95, "optB88-vdW": -1.6, "RPBE": -0.01, "range": "1.94 eV, 151% of their mean size (0.37 eV without RPBE)", "signs": "too near zero to tell"}, "formation_energy_eV": {"reaction": "6 CH4(g) → cyclo[C(CH3)CH2CH2CH2CH]* + 7 H2(g)", "rev-vdW-DF2": 3.66, "r²SCAN+rVV10": 3.99, "optB88-vdW": 3.64, "RPBE": 5.96, "range": "2.32 eV, 54% of their mean size (0.35 eV without RPBE)", "signs": "agree"}, "desorption": {"about": "Whole, by detailed balance with an ideal gas, assuming that every collision sticks with no barrier, on 15 sites a nm². It may react sooner. The adsorbate's atoms vibrate harmonically on a rigid slab, with imaginary modes and those under 50 cm⁻¹ raised to that, which understates the entropy of what is loosely bound.", "°C": [200, 300, 400], "rev-vdW-DF2_zero_point_change_on_adsorbing_eV": -0.01, "free_energy_of_adsorption_at_10_Pa_eV": {"rev-vdW-DF2": [-0.19, 0.11, 0.39], "r²SCAN+rVV10": [-0.55, -0.26, 0.03], "optB88-vdW": [-0.2, 0.09, 0.38]}, "log10_rate_constant_per_s": {"rev-vdW-DF2": [2.0, 4.8, 6.8], "r²SCAN+rVV10": [-1.9, 1.6, 4.1], "optB88-vdW": [1.8, 4.7, 6.7], "range": [3.9, 3.2, 2.7]}, "unbound_at_this_structure_or_too_weakly_bound_for_a_rate_in": ["RPBE"]}, "in_rev-vdW-DF2": {"bonded": "C to 1 Pt (×2)", "bonds_to_the_slab_Å": {"C5–Pt(s)": [2.15], "C6–Pt(s)": [2.12]}, "own_bonds_Å": {"C1–C5": 1.52, "C5–C6": 1.52, "C6–C8": 1.53, "C8–C11": 1.53, "C5–C14": 1.54, "C11–C14": 1.53}, "bader_charge_e": 0.14, "bader_charges_e": {"C1": 0.02, "C5": -0.03, "C6": -0.05, "C8": 0.04, "C11": 0.02, "C14": 0.03}, "work_function_eV": {"clean": 5.95, "with_it": 5.07}, "d_band_centre_of_the_bonded_atoms_when_clean_eV": -2.18, "largest_move_of_a_slab_atom_Å": 0.24, "wavenumbers_cm-1": "72 81 104 190 206 231 283 286 326 421 525 563 619 769 811 823 877 897 946 964 985 1007 1036 1059 1098 1141 1159 1192 1217 1251 1273 1296 1342 1393 1399 1408 1413 1420 2649 2880 2883 2900 2941 2956 2963 2968 2993 2993", "poses_and_their_eV_above_it_on_the_structures_mesh": [["C to 1 Pt (×2)", 0.0], ["C to 1 Pt (×2)", 0.09]], "structure_Å": "C1 0.00 0.00 2.90; H2 -0.25 0.15 3.97; H3 0.01 0.99 2.41; H4 1.01 -0.42 2.85; C5 -1.04 -0.93 2.29; C6 -2.44 -0.35 2.23; H7 -2.48 0.71 2.51; C8 -3.35 -1.27 3.05; H9 -4.39 -1.30 2.71; H10 -3.36 -0.86 4.08; C11 -2.65 -2.62 3.04; H12 -2.91 -3.18 2.10; H13 -2.94 -3.29 3.87; C14 -1.16 -2.27 3.04; H15 -0.82 -2.10 4.08; H16 -0.51 -3.07 2.63; Pt(s) -0.52 -1.26 0.24; Pt(s) -3.03 -0.18 0.20"}, "run_times": ["a search for a fragment's poses with the learned potential PET-MAD (92 atoms): 556 s on 16 vCPUs (AMD EPYC).", "relaxations with a learned potential, and not DFT (92 atoms): 13 s on one shared H100.", "rev-vdW-DF2 relaxation of a slab, 3 runs (76 to 92 atoms): 85 to 405 s each on 16 vCPUs (Intel Xeon).", "rev-vdW-DF2 single point on a slab, with a search for lower electronic states, 3 runs (76 to 92 atoms): 26 to 1,023 s each on 16 vCPUs (AMD EPYC, Intel Xeon).", "r²SCAN+rVV10 single point on a slab, with a search for lower electronic states, 2 runs (76 to 92 atoms): 201 to 262 s each on 16 vCPUs (AMD EPYC).", "optB88-vdW single point on a slab, with a search for lower electronic states, 2 runs (76 to 92 atoms): 106 to 179 s each on 16 vCPUs (AMD EPYC, Intel Xeon).", "RPBE single point on a slab, with a search for lower electronic states, 2 runs (76 to 92 atoms): 88 to 92 s each on 16 vCPUs (AMD EPYC, Intel Xeon).", "rev-vdW-DF2 force constants of an adsorbate by finite differences in the DFT code, 3 runs (92 atoms): 784 to 1,550 s each on 16 vCPUs (AMD EPYC, Intel Xeon)."]}